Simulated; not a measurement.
{"formula": "CrNiAl2", "space_group": "P4/mmm", "property": "optical response and colour of a metal", "method": {"name": "r²SCAN", "program": "dft", "known_error": "In our tests on 21 metals, its reflectance near 633 nm missed the measured one by 4 percentage points in the median, but by 19 to 28 in copper, TiN and AuAl₂, and in an earlier test by 38 in VN."}, "notes": ["The spectrum is that of independent particles, without local fields or spin–orbit coupling. The free electrons' damping isn't calculated, but taken as 0.1 eV. The transitions between bands are smeared by 0.1 eV, and their lifetimes, which would smooth peaks and dips, are left out.", "A reflectance is a flat surface's at normal incidence, and the colour is that of its mirror reflection in daylight. They and ε are means over polarisations. The film is free-standing and has that mean ε, and the sunlight is AM1.5G. The sphere is far smaller than the wavelength, and a value for a range is a mean over photon energy.", "These are the figures of the magnetic order that is given, and can change much with that order. The plasma energy and colour can be far off if the moments are false.", "The lowest plasmon is taken as the first energy at which ε₁ rises through zero with an ε₂ under 2, or under 5 if that zero is sharp. The strongest peak of energy loss can lie far higher. Over 8 eV ε₁ often grazes zero, so the plasmon can be many eV wide, and another zero could have counted. Its energy hasn't been tested against measurement.", "The remaining notes are on the crystal's structure and ground state.", "r²SCAN puts the magnetic metals Cr, Fe and Co too low in energy beside many of their compounds, so one that has been made can seem unstable, most of all where that element is among its competing phases.", "r²SCAN can give a metal moments that are too large, or that the real one lacks, and can choose the wrong order."], "caution": "The crystal's structure or ground state is in some doubt; see the notes after the results.", "structure": {"cell": {"a": 4, "c": 3.218}, "sites": [["Cr", "1a", 0, 0, 0], ["Ni", "1c", 0.5, 0.5, 0], ["Al", "2e", 0, 0.5, 0.5]], "relaxed_in": "r²SCAN", "starting_structure": "a calculated one from the Alexandria database"}, "values": {"unscreened_plasma_energy_of_free_electrons_eV": 3.26, "least_unscreened_plasma_energy_over_polarisations_eV": 3.04, "polarisation_of_plasmon_and_onset": "none, as they are those of the mean ε", "lowest_plasmon_eV": 18.5, "interband_onset_eV": null, "reflectance_percent": {"450 nm": 46, "550 nm": 51, "633 nm": 52, "650 nm": 52}, "permittivity_at_633_nm": {"ε1": 7.0, "ε2": 22}, "interband_ε2": {"0.5 eV": 32, "0.75 eV": 31, "1 eV": 20, "1.25 eV": 15, "1.5 eV": 19, "2 eV": 22, "3 eV": 14, "5 eV": 10}, "colour_CIELAB": {"L*": 77, "a*": -1, "b*": 5, "C*": 5}, "sunlight_absorbed_by_an_opaque_piece_percent": 49, "daylight_through_a_10_nm_film_percent": 21, "width_of_hyperbolic_range_eV": 0.0, "absorption_of_a_small_sphere_in_water_um2_per_um3": {"400 to 700 nm": 14, "700 to 1350 nm": 5.2}, "mean_interband_ε2_from_800_to_2500_nm": 22}, "ground_state": {"method": "r²SCAN", "program": "dft", "energy_above_hull_meV_per_atom": 97, "magnetic_order": "antiferromagnetic", "kind_of_order_is_decided_in_this_method": false}, "notes_on_the_results": {"notes": ["The free electrons' plasma energy is 3.26 eV (3.4 across c and 3.0 along c). The mean ε₁ first rises through zero at 0.97 eV, but with an ε₂ of 22 that is too damped to count as a plasmon. The lowest zero that is sharp, or has little loss, is the plasmon at 18.50 eV.", "Up to 8 eV, the mean ε₂ of the transitions between bands has a local peak of 23 at 1.8 eV. It is already over 1 at 0.3 eV, the lowest energy that is looked at, so no onset is given. A clear window, in which it stays under 1 just above the plasmon, is looked for only where the plasmon lies under 5 eV.", "The absorption of a small sphere of it in water has no strong, clear peak between 0.5 and 5 eV, but rises to 46 μm² per μm³ by 5 eV. The sphere's plasmon needs ε₁ near −3.5 and a small ε₂.", "From 2.50 eV to 4.57 eV, ε₁ is negative for one polarisation and positive for another, and that is the widest of several such stretches. But to count as hyperbolic it has to be larger in size than ε₂ in both, and no such range is 0.05 eV wide. Within that stretch it comes nearest at 3.40 eV, where ε is 3.8 + 10i across c and −4.7 + 12i along c.", "The remaining notes are on the crystal's structure and ground state.", "Another structure of this formula, one built by analogy with a form of MnNiAl₂, in space group P4/mmm too but with its atoms arranged differently, lies 53 meV per atom below the crystal.", "The magnetic order is undecided, since the lowest states are too close to rank with confidence."]}, "run_times": {"this_property": ["r²SCAN single point with independent-particle optics (8 atoms, 2,016 k-points, 1,008-point k-mesh for the optics, 93 bands, k·p interpolation between the k-points, spin-polarised): 39 s on 16 vCPUs (AMD EPYC)."]}}